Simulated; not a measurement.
{"series": "Permittivity and gap: rutile TiO₂ with 2 Sc for Ti and 1 M for Ti in 16 formula units, in the lowest arrangement found, stress-free", "what_changes": "M", "about": "These values are gathered from the members' own records, and the series may have further members that aren't given here. A pair of members is compared in the methods that have both. The methods disagree on it if two put it in opposite orders, each by more than any stated margin, and it's otherwise too close to tell if one is within that margin. Signs are counted likewise. A percentage is null where the mean size is within the margin. Agreement between methods doesn't show that they're right.", "quantities": [{"quantity": "1000 over the mean static permittivity", "methods_and_checks": ["DFT in VASP at 0 K, in small ordered cells, from structures that the learned potential PET-MAD proposed. Each functional has its own relaxations. A ferroelectric cell's permittivity is that of one frozen domain. So a dopant or strain that makes it more polar can lower it here, and yet raise it at room temperature, by bringing the Curie point nearer. No such permittivity has a check against measurements. Of the checks against measurements that bear on such cells, r²SCAN+rVV10 passed 1 and missed 3, as the members' records say. It missed the check of changes with doping and alloying. A doped cell is one arrangement in one shape of cell, either of which can decide the sign of a change. Undoped rutile TiO₂ is much too soft here. Its permittivity in r²SCAN+rVV10 is about 270 along a and 440 along c, against a measured 90 and 167 at room temperature, and 115 and 251 at 4 K (Samara and Peercy). So it probably turns polar too readily with strain or dopants. In PBEsol even the stress-free crystal distorts, by its vibration at (½, ½, ¼), which the real one doesn't."], "agreement": {"margin": 0.3, "all methods": {"on_each_pair's_order": {"agree": 0, "disagree": 1}}}}, {"quantity": "the permittivity between fields of ±1 MV/cm along the most polarisable axis", "methods_and_checks": ["DFT in VASP at 0 K, in small ordered cells, from structures that the learned potential PET-MAD proposed. Each functional has its own relaxations. Of the checks against measurements that bear on such cells, r²SCAN+rVV10 passed none and missed 1, as the members' records say. A doped cell is one arrangement in one shape of cell, either of which can decide the sign of a change."], "agreement": {"margin": 7.1, "all methods": {"on_each_pair's_order": {"agree": 1, "disagree": 0}}}}, {"quantity": "the gap, in eV", "methods_and_checks": ["DFT in VASP at 0 K, in small ordered cells, from structures that the learned potential PET-MAD proposed. Each functional has its own relaxations, but for the hybrids and any G₀W₀, which are on the r²SCAN+rVV10 structures. Of the checks against measurements that bear on such cells, HSE06 passed 1 and missed none, as the members' records say. A doped cell is one arrangement in one shape of cell, either of which can decide the sign of a change."], "agreement": {"margin": 0.02, "all methods": {"on_each_pair's_order": {"agree": 1, "disagree": 0}}}}]}